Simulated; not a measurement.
{"series": "Ta((CH3)3CN)(N(CH3)2)2* → Ta(N(CH3)2)2* + (CH3)3CN*, on the clean faces of conductors", "what_changes": "the face", "about": "These values are gathered from the members' own records, and the series may have further members that aren't given here. A pair of members is compared in the methods that have both. The methods disagree on it if two put it in opposite orders, each by more than any stated margin, and it's otherwise too close to tell if one is within that margin. Signs are counted likewise. A percentage is null where the mean size is within the margin. Agreement between methods doesn't show that they're right.", "quantities": [{"quantity": "the reaction's energy, in eV", "methods_and_checks": ["Plane-wave PAW DFT. rev-vdW-DF2 made the structures and vibrations, from starts that learned potentials proposed, and r²SCAN+rVV10, optB88-vdW and RPBE are single points on those structures. optB88-vdW is close kin to rev-vdW-DF2, so their agreement shows little, and RPBE has no dispersion, so it binds large fragments too weakly. A star marks what is adsorbed. Each fragment is alone in its cell on a clean face, where a film that grows is crowded and rough. Energies are electronic, with no zero-point energy unless they say so. Against 9 binding energies of H, O and small molecules on Ru, Rh and Ir, derived from measurements, the mean absolute error was 0.33 eV (29% of the mean size) in rev-vdW-DF2, 0.49 (43%) in r²SCAN+rVV10, 0.33 (29%) in optB88-vdW and 0.29 (25%) in RPBE. In rev-vdW-DF2, all of them were too strong. RPBE's error is mostly that of NH₃ and two alkanes, which it binds too weakly or not at all. In rev-vdW-DF2, 7 differences between them of over 0.2 eV (0.61 on average) were 25% off, and 100% had the right sign. So rev-vdW-DF2 missed our pass mark (0.2 eV and 25%, with differences under 50% off and 85% right in sign). Trends between faces are barely tested. No measured case had a halogen, a precursor or a large ligand, or was on Mo or a compound. In all 26 whole reactions that were checked against tabulated enthalpies (of metal halides, carbonyls and RuO₄), all four methods put the way from the gaseous precursor to the film too far uphill, by a mean 1.6 to 1.9 eV a molecule (47% to 57% of the mean size). Their spread doesn't show this error, and how it's shared among the steps is unknown."], "members": [{"member": "Al₃Ta(110)", "rev-vdW-DF2": 0.35, "r²SCAN+rVV10": 0.44, "optB88-vdW": 0.36, "RPBE": 0.52}, {"member": "TaSi₂(10-12)", "rev-vdW-DF2": -0.18, "r²SCAN+rVV10": -0.15, "optB88-vdW": -0.15, "RPBE": -0.4}, {"member": "ε-TaN(10-11)", "rev-vdW-DF2": 0.0, "r²SCAN+rVV10": 0.06, "optB88-vdW": 0.09, "RPBE": -0.13}], "agreement": {"margin": 0.05, "all methods but RPBE": {"on_each_member's_sign": {"agree": 2, "disagree": 0, "too_close_to_tell": 1}, "on_each_pair's_order": {"agree": 3, "disagree": 0}}, "all methods": {"on_each_member's_sign": {"agree": 2, "disagree": 1}, "on_each_pair's_order": {"agree": 3, "disagree": 0}}, "r²SCAN+rVV10 against rev-vdW-DF2": {"on_each_member's_sign": {"agree": 2, "disagree": 0, "too_close_to_tell": 1}, "on_each_pair's_order": {"agree": 3, "disagree": 0}, "mean_difference": 0.06, "mean_absolute_difference_as_percent_of_the_mean_size": 34.0, "mean_absolute_difference_in_changes_between_members_as_percent_of_their_mean_size": 11.3}, "optB88-vdW against rev-vdW-DF2": {"on_each_member's_sign": {"agree": 2, "disagree": 0, "too_close_to_tell": 1}, "on_each_pair's_order": {"agree": 3, "disagree": 0}, "mean_difference": 0.0433, "mean_absolute_difference_as_percent_of_the_mean_size": 24.5, "mean_absolute_difference_in_changes_between_members_as_percent_of_their_mean_size": 15.1}, "RPBE against rev-vdW-DF2": {"on_each_member's_sign": {"agree": 2, "disagree": 0, "too_close_to_tell": 1}, "on_each_pair's_order": {"agree": 3, "disagree": 0}, "mean_difference": -0.06, "mean_absolute_difference_as_percent_of_the_mean_size": 98.1, "mean_absolute_difference_in_changes_between_members_as_percent_of_their_mean_size": 73.6}}}, {"quantity": "the barrier, as the rise from the reactants to the highest of them, the top and the products, in eV", "methods_and_checks": ["Plane-wave PAW DFT. rev-vdW-DF2 made the structures and vibrations, from starts that learned potentials proposed, and r²SCAN+rVV10, optB88-vdW and RPBE are single points on those structures. optB88-vdW is close kin to rev-vdW-DF2, so their agreement shows little, and RPBE has no dispersion, so it binds large fragments too weakly. A star marks what is adsorbed. Each fragment is alone in its cell on a clean face, where a film that grows is crowded and rough. Energies are electronic, with no zero-point energy unless they say so. Against 15 barriers of small molecules on Ru, Rh, Ir and NiAl, derived from measurements (three are those of functionals that match molecular beams, one of them RPBE), the mean absolute error was 0.41 eV (46% of the mean size) in rev-vdW-DF2, 0.50 (55%) in r²SCAN+rVV10, 0.35 (39%) in optB88-vdW and 0.16 (18%) in RPBE. On average rev-vdW-DF2 put the 7 from the gas 0.56 eV (77%) too low, the 5 splittings on the surface 0.29 eV (31%) too low and the 3 recombinations 0.28 eV (22%) too high. In rev-vdW-DF2, 29 differences between them of over 0.2 eV (0.87 on average) were 58% off, and 86% had the right sign. So rev-vdW-DF2 missed our pass mark (0.2 eV and 25%, with differences under 50% off and 85% right in sign). RPBE met it. Trends between faces are barely tested. No measured case had a halogen, a precursor or a large ligand, or was on Mo or a silicide. In all 26 whole reactions that were checked against tabulated enthalpies (of metal halides, carbonyls and RuO₄), all four methods put the way from the gaseous precursor to the film too far uphill, by a mean 1.6 to 1.9 eV a molecule (47% to 57% of the mean size). Their spread doesn't show this error, and how it's shared among the steps is unknown."], "members": [{"member": "Al₃Ta(110)", "note": "On a rigid slab the saddle has no imaginary mode, so its lowest one is left out of the rates.", "rev-vdW-DF2": 1.25, "r²SCAN+rVV10": 1.39, "optB88-vdW": 1.22, "RPBE": 1.49}, {"member": "TaSi₂(10-12)", "rev-vdW-DF2": 1.39, "r²SCAN+rVV10": 1.58, "optB88-vdW": 1.38, "RPBE": 1.23}, {"member": "ε-TaN(10-11)", "note": "On a rigid slab the saddle has no imaginary mode, so its lowest one is left out of the rates.", "rev-vdW-DF2": 1.03, "r²SCAN+rVV10": 1.11, "optB88-vdW": 1.09, "RPBE": 1.19}], "agreement": {"margin": 0.05, "all methods but RPBE": {"on_each_member's_sign": {"agree": 3, "disagree": 0}, "on_each_pair's_order": {"agree": 3, "disagree": 0}}, "all methods": {"on_each_member's_sign": {"agree": 3, "disagree": 0}, "on_each_pair's_order": {"agree": 1, "disagree": 1, "too_close_to_tell": 1}}, "r²SCAN+rVV10 against rev-vdW-DF2": {"on_each_member's_sign": {"agree": 3, "disagree": 0}, "on_each_pair's_order": {"agree": 3, "disagree": 0}, "mean_difference": 0.137, "mean_absolute_difference_as_percent_of_the_mean_size": 11.2, "mean_absolute_difference_in_changes_between_members_as_percent_of_their_mean_size": 30.6}, "optB88-vdW against rev-vdW-DF2": {"on_each_member's_sign": {"agree": 3, "disagree": 0}, "on_each_pair's_order": {"agree": 3, "disagree": 0}, "mean_difference": 0.00667, "mean_absolute_difference_as_percent_of_the_mean_size": 2.7, "mean_absolute_difference_in_changes_between_members_as_percent_of_their_mean_size": 25.0}, "RPBE against rev-vdW-DF2": {"on_each_member's_sign": {"agree": 3, "disagree": 0}, "on_each_pair's_order": {"agree": 1, "disagree": 1, "too_close_to_tell": 1}, "mean_difference": 0.08, "mean_absolute_difference_as_percent_of_the_mean_size": 15.3, "mean_absolute_difference_in_changes_between_members_as_percent_of_their_mean_size": 111.1}}}]}